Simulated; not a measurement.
{"series": "Monolayers with Sn on the site of a cation beside a vacancy on the site of an anion across the layer", "what_changes": "the host", "about": "These values are gathered from the members' own records, and the series may have further members that aren't given here. A pair of members is compared in the methods that have both. The methods disagree on it if two put it in opposite orders, each by more than any stated margin, and it's otherwise too close to tell if one is within that margin. Signs are counted likewise. A percentage is null where the mean size is within the margin. Agreement between methods doesn't show that they're right.", "quantities": [{"quantity": "the neutral defect's formation energy, with every element from its own phase, in eV", "methods_and_checks": ["Plane-wave DFT, of single defects or pairs in free-standing monolayers, in cells of 72 to 252 sites at Γ, with no spin–orbit coupling. Each charge's lowest shape and spin was searched for, and charged cells are corrected to a lone defect. HSE06, r²SCAN+rVV10 and rev-vdW-DF2 are relaxed on their own lattices. The screened hybrid, whose exact exchange follows the sheet's screening, is a single point on HSE06's structure. X_Y is X on a site of Y, v a vacancy, ad an adatom and i an interstitial. The levels missed their lab check, by about 15% of the gap against 12 that were measured on substrates, and ordered those no better than chance. HSE06's type of doping was right in 24 of 26 cases. No formation energy was checked against a measurement."], "members": [{"member": "Sn_Ge–v_S(across) in GeS", "HSE06": 1.69, "r²SCAN+rVV10": 1.71, "rev-vdW-DF2": 1.73}, {"member": "Sn_Ge–v_Se(across) in GeSe", "HSE06": 1.61, "r²SCAN+rVV10": 1.59, "rev-vdW-DF2": 1.7}], "agreement": {"margin": 0.1, "all methods": {"on_each_member's_sign": {"agree": 2, "disagree": 0}, "on_each_pair's_order": {"agree": 0, "disagree": 0, "too_close_to_tell": 1}}, "r²SCAN+rVV10 against HSE06": {"on_each_member's_sign": {"agree": 2, "disagree": 0}, "on_each_pair's_order": {"agree": 0, "disagree": 0, "too_close_to_tell": 1}, "mean_difference": 0.0, "mean_absolute_difference_as_percent_of_the_mean_size": 1.2, "mean_absolute_difference_in_changes_between_members_as_percent_of_their_mean_size": null}, "rev-vdW-DF2 against HSE06": {"on_each_member's_sign": {"agree": 2, "disagree": 0}, "on_each_pair's_order": {"agree": 0, "disagree": 0, "too_close_to_tell": 1}, "mean_difference": 0.065, "mean_absolute_difference_as_percent_of_the_mean_size": 3.9, "mean_absolute_difference_in_changes_between_members_as_percent_of_their_mean_size": null}}}, {"quantity": "the (+1/0) level, in eV above the middle of each method's own gap", "methods_and_checks": ["Plane-wave DFT, of single defects or pairs in free-standing monolayers, in cells of 72 to 252 sites at Γ, with no spin–orbit coupling. Each charge's lowest shape and spin was searched for, and charged cells are corrected to a lone defect. HSE06, r²SCAN+rVV10 and rev-vdW-DF2 are relaxed on their own lattices. The screened hybrid, whose exact exchange follows the sheet's screening, is a single point on HSE06's structure. X_Y is X on a site of Y, v a vacancy, ad an adatom and i an interstitial. The levels missed their lab check, by about 15% of the gap against 12 that were measured on substrates, and ordered those no better than chance. HSE06's type of doping was right in 24 of 26 cases. No formation energy was checked against a measurement."], "members": [{"member": "Sn_Ge–v_S(across) in GeS", "note": "HSE06's gap is 2.46 eV.", "HSE06": -0.89, "screened hybrid": -0.9, "r²SCAN+rVV10": -0.97, "rev-vdW-DF2": -0.69}, {"member": "Sn_Ge–v_Se(across) in GeSe", "note": "HSE06's gap is 1.91 eV.", "HSE06": -0.82, "screened hybrid": -0.84, "r²SCAN+rVV10": -0.86, "rev-vdW-DF2": -0.56}], "agreement": {"margin": 0.1, "all methods": {"on_each_member's_sign": {"agree": 2, "disagree": 0}, "on_each_pair's_order": {"agree": 0, "disagree": 0, "too_close_to_tell": 1}}, "screened hybrid against HSE06": {"on_each_member's_sign": {"agree": 2, "disagree": 0}, "on_each_pair's_order": {"agree": 0, "disagree": 0, "too_close_to_tell": 1}, "mean_difference": -0.015, "mean_absolute_difference_as_percent_of_the_mean_size": 1.8, "mean_absolute_difference_in_changes_between_members_as_percent_of_their_mean_size": null}, "r²SCAN+rVV10 against HSE06": {"on_each_member's_sign": {"agree": 2, "disagree": 0}, "on_each_pair's_order": {"agree": 0, "disagree": 0, "too_close_to_tell": 1}, "mean_difference": -0.06, "mean_absolute_difference_as_percent_of_the_mean_size": 7.0, "mean_absolute_difference_in_changes_between_members_as_percent_of_their_mean_size": null}, "rev-vdW-DF2 against HSE06": {"on_each_member's_sign": {"agree": 2, "disagree": 0}, "on_each_pair's_order": {"agree": 0, "disagree": 0, "too_close_to_tell": 1}, "mean_difference": 0.23, "mean_absolute_difference_as_percent_of_the_mean_size": 26.9, "mean_absolute_difference_in_changes_between_members_as_percent_of_their_mean_size": null}}}, {"quantity": "the (0/-1) level, in eV above the middle of each method's own gap", "methods_and_checks": ["Plane-wave DFT, of single defects or pairs in free-standing monolayers, in cells of 72 to 252 sites at Γ, with no spin–orbit coupling. Each charge's lowest shape and spin was searched for, and charged cells are corrected to a lone defect. HSE06, r²SCAN+rVV10 and rev-vdW-DF2 are relaxed on their own lattices. The screened hybrid, whose exact exchange follows the sheet's screening, is a single point on HSE06's structure. X_Y is X on a site of Y, v a vacancy, ad an adatom and i an interstitial. The levels missed their lab check, by about 15% of the gap against 12 that were measured on substrates, and ordered those no better than chance. HSE06's type of doping was right in 24 of 26 cases. No formation energy was checked against a measurement."], "members": [{"member": "Sn_Ge–v_S(across) in GeS", "note": "HSE06's gap is 2.46 eV.", "HSE06": 0.89, "screened hybrid": 0.76, "r²SCAN+rVV10": 0.79, "rev-vdW-DF2": 0.83}, {"member": "Sn_Ge–v_Se(across) in GeSe", "note": "HSE06's gap is 1.91 eV.", "HSE06": 0.63, "screened hybrid": 0.53, "r²SCAN+rVV10": 0.54, "rev-vdW-DF2": 0.29}], "agreement": {"margin": 0.1, "all methods": {"on_each_member's_sign": {"agree": 2, "disagree": 0}, "on_each_pair's_order": {"agree": 1, "disagree": 0}}, "screened hybrid against HSE06": {"on_each_member's_sign": {"agree": 2, "disagree": 0}, "on_each_pair's_order": {"agree": 1, "disagree": 0}, "mean_difference": -0.115, "mean_absolute_difference_as_percent_of_the_mean_size": 15.1, "mean_absolute_difference_in_changes_between_members_as_percent_of_their_mean_size": 11.5}, "r²SCAN+rVV10 against HSE06": {"on_each_member's_sign": {"agree": 2, "disagree": 0}, "on_each_pair's_order": {"agree": 1, "disagree": 0}, "mean_difference": -0.095, "mean_absolute_difference_as_percent_of_the_mean_size": 12.5, "mean_absolute_difference_in_changes_between_members_as_percent_of_their_mean_size": 3.8}, "rev-vdW-DF2 against HSE06": {"on_each_member's_sign": {"agree": 2, "disagree": 0}, "on_each_pair's_order": {"agree": 1, "disagree": 0}, "mean_difference": -0.2, "mean_absolute_difference_as_percent_of_the_mean_size": 26.3, "mean_absolute_difference_in_changes_between_members_as_percent_of_their_mean_size": 107.7}}}]}